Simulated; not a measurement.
{"formula": "V4Fe3Ru", "space_group": "P4/mmm", "property": "magnetic moments under pressure", "method": {"name": "r²SCAN, from cells of slightly less and more volume with the shape and atoms relaxed, at 0 K", "program": "dft", "known_error": "In our tests of r²SCAN on three strongly magnetic metals, the net moment's fall with pressure was within 12% of the measured one in two of them, but three times too small in YFe₂, and in 29 crystals whose d ln m/d ln V was 1 or more, another meta-GGA found no magnetic order in half, and typically differed by a factor of two in the rest."}, "notes": ["The remaining notes are on the crystal's structure and ground state.", "r²SCAN puts the magnetic metals Cr, Fe and Co too low in energy beside many of their compounds, so one that has been made can seem unstable, most of all where that element is among its competing phases.", "r²SCAN can give a metal moments that are too large, or that the real one lacks, and can choose the wrong order."], "structure": {"cell": {"a": 4.154, "c": 5.868}, "sites": [["V", "4i", 0, 0.5, 0.2461], ["Fe", "1a", 0, 0, 0], ["Fe", "1b", 0, 0, 0.5], ["Fe", "1c", 0.5, 0.5, 0], ["Ru", "1d", 0.5, 0.5, 0.5]], "relaxed_in": "r²SCAN", "starting_structure": "a calculated one from the Alexandria database"}, "values": {"log_moment_slope_with_log_volume": 3.89, "hydrostatic_bulk_modulus_GPa": 155}, "ground_state": {"method": "r²SCAN", "program": "dft", "energy_above_hull_meV_per_atom": 117, "magnetic_order": "ferrimagnetic"}, "notes_on_the_results": {"notes": ["With 2% less and more volume (steps of 0.02 in ln V), and the shape and atoms relaxed, in the same magnetic order, the pressure changes by +3.35 and −2.87 GPa, which is a bulk modulus of 155 GPa. Each 1% of volume changes a by 0.33% and c by 0.34%.", "The integral of the spin density's size, which is 1.45 μB per atom, changes by −7.34% when squeezed and by +8.21% when stretched, so d ln m/d ln V is 3.89. The net moment changes by +0.070 and −0.158 μB per formula unit."]}, "run_times": {"this_property": ["r²SCAN relaxation in a fixed cell, 5 runs (8 atoms, 864 k-points, spin-polarised): from 9 s (1 step) to 32 s (3 steps) on 16 vCPUs, summing to 94 s."]}}